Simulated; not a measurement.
{"formula": "Pd4Ge", "space_group": "Cmmm", "property": "surface energy and work function", "of": {"face": "(0 0 1)", "terminations": ["Pd2Ge, with 2 Pd at 1.96 Å beneath it as cut", "2 Pd, with Pd2Ge at 1.96 Å beneath it as cut"]}, "method": {"name": "r²SCAN on a slab", "program": "dft", "known_error": "In our r²SCAN tests, work functions were 0.2 eV too low on average and up to 0.7 (37 faces of 16 crystals), and five elements' mean surface energies within 21% of measurement; compounds' are untested."}, "notes": ["The surface stress is rough: in our test on one face of a metal, it went from 0.8 to 1.9 N/m with the mesh and the thickness.", "The cut breaks 29.8 Pd–Pd (2.81 to 2.82 Å) and 9.9 Pd–Ge (2.47 Å) bonds per nm², for the two new faces together.", "The slab's two sides differ, so its energy and stress are their means, and any pair of numbers is in the order of the terminations.", "The slab is bare and stoichiometric. A learned potential (PET-OMat) chose its cut and starting positions, from which r²SCAN relaxed it, with its middle held. A reconstruction may have been missed, and no other thickness was tried."], "values": {"mean_surface_energy_J_per_m2": 1.44, "work_function_eV": [5.0, 4.46], "mean_tensile_surface_stress_averaged_over_directions_N_per_m": 1.8, "outer_atoms_move_out_from_slab_middle_A": [{"Pd": -0.05, "Ge": 0.03}, {"Pd": -0.06}]}, "structure": {"cell": {"a": 4.026, "b": 9.991, "c": 3.928}, "sites": [["Pd", "4i", 0, 0.3527, 0], ["Pd", "4j", 0, 0.1496, 0.5], ["Ge", "2a", 0, 0, 0]], "relaxed_in": "r²SCAN", "starting_structure": "a calculated one from the Alexandria database", "slab": {"atoms": 20, "thickness_A": 15.7, "surface_cell": {"a": 4.03, "b": 5.39, "gamma": 68.1}}}, "ground_state": {"method": "r²SCAN", "program": "dft", "energy_above_hull_meV_per_atom": 29, "magnetic_order": "none"}, "notes_on_the_results": {"notes": ["Another cut of this face gives 1.51 J/m²."]}, "run_times": {"this_property": ["The learned potential PET-OMat, first guess at the structure, which DFT may not use (5 atoms): 8 s on 4 vCPUs (AMD EPYC).", "The learned potential PET-OMat, screening and relaxations of candidate slabs, 3 runs (at most 112 atoms): from 29 s (1 face) to 3.1 min (13 faces) on 16 vCPUs (AMD EPYC), summing to 4.3 min.", "r²SCAN relaxation in a fixed cell, 4 runs (cell with vacuum): from 22 s (20 atoms, 81 k-points, 3 steps) to 2.1 min (40 atoms, 36 k-points, 4 steps) on 16 vCPUs, summing to 3.7 min.", "r²SCAN single point, 7 runs: from 7 s (5 atoms, 3,332 k-points) to 83 s (30 atoms, 100 k-points, cell with vacuum) on 16 vCPUs, summing to 4.8 min.", "r²SCAN single point (5 atoms, 2,772 k-points): 58 s on 4 vCPUs (Intel Xeon).", "Together these used 3.5 vCPU-hours.", "These runs were for 4 cuts of its faces together."]}}